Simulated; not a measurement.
{"material": "amorphous Ti₄₉Nb₃₀Si₁₄W₇ oxide", "family": "optical oxide films and glasses", "design": {"base": "Ti", "second": "W", "second_percent": 7, "third": "Si", "third_percent": 14, "fourth": "Nb", "fourth_percent": 30}, "nominal_atomic_percent": {"Nb": 9.32, "O": 68.94, "Si": 4.35, "Ti": 15.22, "W": 2.17}, "method": "One cell of this glass, which learned potentials quenched from the melt and DFT then relaxed. One cell's values scatter about the glass's. Springs kept the hot anions from pairing. So fast a quench leaves more disorder than a real glass has, and the composition may really crystallise or unmix. VASP then calculated the cells in r²SCAN+rVV10 at one k-point, without spin. A cell counts as relaxed if no force is over 0.15 eV/Å. A learned potential proposes how the ions follow a strain or a field, and directions in which it slides are pinned. That can leave one cell's modulus a fifth too high. The moduli are Voigt's averages, an upper bound. Neighbours are counted within 1.32 times the cation's usual distance to its three nearest anions, and their means are over the cations. The mean bond length averages each kind of bond's median. The formation energy is from the elements' crystals and molecules, whose runs had their own cutoff and k-meshes, with no correction. The electrons' responses are plain r²SCAN's. The spectrum is of independent electrons on a finer mesh, with the empty bands raised by HSE06's shift. Tauc's line is fitted where α is 30,000 to 200,000 per cm, and no gap is given where it ends well below the cells' lowest transitions. The index is at 633 nm, from ε∞ in a finite field, with that spectrum's dispersion.", "check_against_measurements": {"summary": "Against measurements on dense films and bulk glasses of oxides and oxynitrides, this method's mean error, and its root-mean-square error in a change, were: density 1% low and 5% (45 cases); Young's modulus 18% low and 21% (29 cases); index 1% high and 3% (34 cases); dielectric constant κ 3% low and 37% (76 cases); Tauc gap 13% low and 23% (31 cases, and 1 with no value). Over amorphous materials of all sorts, they were 1% high and 2% for 50 bond lengths, and 1% high and 13% for 53 coordination numbers. No formation energy or thermal conductivity was compared.", "properties": {"density": {"bar": "met", "least_change_taken_as_resolved": "12%"}, "Young's modulus": {"bar": "missed, with an error in a change of 21% (23% among films), against a bar of 11% and 64% for predicting no change", "least_change_taken_as_resolved": "26%"}, "refractive index": {"bar": "missed, with an error in a change of 4.1% among films, against a bar of 3.5% and 19% for predicting no change", "least_change_taken_as_resolved": "7%"}, "dielectric constant κ": {"bar": "missed, with an error in a change of 37% (45% among films), against a bar of 15% and 90% for predicting no change", "least_change_taken_as_resolved": "57%"}, "Tauc gap": {"bar": "missed, with an error in a change of 23%, against a bar of 9% and 39% for predicting no change", "least_change_taken_as_resolved": "26%"}, "mean bond length": {"bar": "missed, with an error in a change of 2.7% among films, against a bar of 2% and 22% for predicting no change", "least_change_taken_as_resolved": "4%"}, "mean coordination number": {"bar": "missed, with an error in a change of 13% (15% among films), against a bar of 10% and 69% for predicting no change", "least_change_taken_as_resolved": "17%"}}}, "atoms_in_the_cell": {"Nb": 10, "O": 71, "Si": 5, "Ti": 15, "W": 2}, "density_g_per_cm3": 3.934, "youngs_modulus_gpa": 70.671, "mean_coordination": 5.188, "mean_bond_length_angstrom": 1.882, "formation_energy_ev_per_atom": -2.994, "bulk_modulus_gpa": 65.863, "shear_modulus_gpa": 26.746, "failures": [], "structure_from_the_learned_potential": {"cubic_cell_side_angstrom": 11.144, "positions_angstrom": {"Nb": [[3.906, 9.7, 7.838], [11.09, 8.587, 0.989], [4.732, 9.632, 2.975], [5.135, 2.99, 10.59], [6.403, 2.791, 7.077], [9.08, 6.745, 3.364], [2.039, 10.425, 5.086], [0.6, 2.175, 6.954], [9.655, 3.229, 10.702], [6.945, 8.445, 5.934]], "O": [[4.896, 2.82, 8.455], [7.199, 1.269, 3.902], [0.335, 9.029, 10.01], [5.788, 9.536, 6.801], [8.06, 10.665, 9.138], [4.936, 10.424, 9.153], [9.013, 1.457, 10.319], [0.872, 2.623, 3.643], [2.056, 0.308, 3.469], [7.773, 6.539, 9.988], [0.988, 10.066, 1.051], [6.027, 9.962, 4.293], [3.134, 0.687, 10.621], [0.32, 3.461, 10.764], [9.276, 5.38, 6.715], [7.398, 2.476, 8.662], [1.645, 8.696, 6.126], [6.434, 4.243, 10.503], [1.179, 7.114, 4.044], [5.777, 1.279, 10.792], [7.803, 1.242, 6.647], [3.229, 5.272, 8.116], [2.029, 2.108, 1.385], [9.276, 4.428, 9.275], [5.832, 6.963, 5.364], [10.112, 7.746, 5.251], [7.837, 0.781, 1.313], [10.21, 5.21, 3.88], [0.233, 9.658, 4.469], [9.491, 11.026, 3.35], [2.544, 4.954, 4.261], [0.704, 4.875, 2.02], [6.06, 5.773, 1.455], [2.524, 3.038, 6.39], [3.527, 5.828, 1.907], [10.787, 6.987, 11.066], [9.314, 9.688, 0.406], [7.719, 7.501, 7.299], [3.8, 7.823, 8.06], [7.419, 3.709, 5.706], [5.456, 1.471, 6.056], [5.134, 4.624, 3.656], [3.469, 10.734, 6.245], [7.977, 8.21, 4.042], [3.642, 6.615, 10.387], [1.004, 0.666, 5.972], [1.719, 7.556, 1.463], [3.225, 9.267, 3.939], [10.061, 2.295, 1.593], [6.972, 4.975, 7.862], [2.302, 10.181, 8.62], [8.701, 4.242, 0.8], [0.675, 0.78, 10.323], [3.236, 3.394, 10.171], [8.497, 6.561, 1.694], [10.325, 1.418, 7.926], [3.353, 9.292, 11.097], [4.585, 11.013, 1.786], [9.992, 7.117, 8.562], [4.849, 8.143, 1.894], [1.574, 2.589, 8.588], [1.425, 6.89, 8.96], [9.27, 2.903, 3.872], [6.529, 9.917, 0.123], [3.49, 2.401, 3.659], [10.167, 8.327, 2.635], [7.822, 5.575, 4.286], [8.261, 10.045, 5.668], [4.742, 3.494, 1.271], [4.985, 4.142, 6.149], [10.716, 3.397, 6.066]], "Si": [[2.133, 1.83, 2.966], [0.538, 8.121, 5.091], [0.039, 7.465, 9.544], [3.018, 6.669, 8.89], [4.859, 4.902, 2.054]], "Ti": [[7.477, 5.572, 0.337], [1.753, 2.221, 10.733], [9.44, 9.506, 4.338], [6.169, 5.2, 5.082], [8.744, 1.393, 2.81], [4.623, 10.854, 10.994], [8.577, 1.096, 8.362], [10.755, 3.539, 2.763], [1.842, 5.955, 2.826], [3.437, 7.619, 0.745], [3.539, 3.688, 4.912], [3.189, 3.502, 8.155], [1.662, 10.451, 10.384], [6.738, 0.361, 5.304], [9.229, 4.27, 5.24]], "W": [[8.044, 10.791, 11.03], [8.424, 5.923, 8.274]]}}, "structure_relaxed_by_dft": {"cubic_cell_side_angstrom": 11.158, "positions_angstrom": {"Nb": [[3.887, 9.711, 7.835], [11.104, 8.593, 1.006], [4.763, 9.632, 2.972], [5.174, 2.994, 10.594], [6.449, 2.816, 7.087], [9.11, 6.77, 3.392], [2.029, 10.441, 5.066], [0.615, 2.184, 6.963], [9.669, 3.2, 10.729], [6.95, 8.449, 5.958]], "O": [[4.925, 2.854, 8.471], [7.169, 1.325, 3.895], [0.316, 9.023, 10.038], [5.773, 9.5, 6.838], [8.078, 10.662, 9.133], [4.911, 10.478, 9.141], [8.999, 1.424, 10.346], [0.847, 2.662, 3.621], [2.007, 0.332, 3.469], [7.739, 6.542, 9.996], [0.987, 10.08, 1.043], [6.028, 9.999, 4.327], [3.123, 0.673, 10.629], [0.319, 3.437, 10.758], [9.273, 5.35, 6.743], [7.402, 2.43, 8.682], [1.655, 8.686, 6.115], [6.541, 4.179, 10.571], [1.133, 7.139, 4.005], [5.767, 1.269, 10.818], [7.866, 1.286, 6.619], [3.23, 5.28, 8.127], [2.039, 2.13, 1.383], [9.255, 4.408, 9.316], [5.838, 6.975, 5.353], [10.108, 7.75, 5.255], [7.828, 0.772, 1.324], [10.241, 5.227, 3.888], [0.209, 9.681, 4.499], [9.481, 11.069, 3.383], [2.547, 4.974, 4.256], [0.708, 4.895, 2.004], [6.107, 5.754, 1.455], [2.533, 3.065, 6.396], [3.545, 5.841, 1.91], [10.782, 6.985, 11.117], [9.32, 9.703, 0.406], [7.721, 7.469, 7.316], [3.773, 7.837, 8.078], [7.428, 3.728, 5.689], [5.483, 1.486, 6.09], [5.148, 4.623, 3.648], [3.467, 10.727, 6.228], [7.982, 8.243, 4.06], [3.685, 6.609, 10.408], [1.017, 0.673, 5.993], [1.733, 7.572, 1.453], [3.216, 9.311, 3.894], [10.071, 2.264, 1.58], [6.979, 4.91, 7.893], [2.284, 10.192, 8.624], [8.807, 4.268, 0.849], [0.67, 0.784, 10.328], [3.26, 3.395, 10.179], [8.529, 6.592, 1.713], [10.348, 1.464, 7.96], [3.349, 9.292, 11.094], [4.572, 11.005, 1.783], [10.002, 7.071, 8.603], [4.872, 8.141, 1.89], [1.607, 2.567, 8.597], [1.433, 6.885, 9.036], [9.262, 2.938, 3.83], [6.522, 9.932, 0.102], [3.478, 2.405, 3.682], [10.165, 8.384, 2.653], [7.854, 5.619, 4.314], [8.258, 10.057, 5.709], [4.736, 3.509, 1.249], [5.0, 4.164, 6.15], [10.738, 3.389, 6.042]], "Si": [[2.117, 1.856, 2.968], [0.526, 8.127, 5.095], [0.031, 7.449, 9.591], [3.026, 6.671, 8.923], [4.877, 4.91, 2.044]], "Ti": [[7.544, 5.573, 0.354], [1.78, 2.219, 10.735], [9.43, 9.541, 4.354], [6.178, 5.215, 5.075], [8.725, 1.409, 2.806], [4.635, 10.851, 10.989], [8.598, 1.073, 8.345], [10.747, 3.562, 2.72], [1.851, 5.968, 2.818], [3.449, 7.637, 0.738], [3.553, 3.71, 4.919], [3.208, 3.506, 8.164], [1.647, 10.464, 10.39], [6.759, 0.39, 5.3], [9.257, 4.279, 5.241]], "W": [[8.051, 10.811, 11.033], [8.419, 5.91, 8.302]]}}, "run_times": ["melt and quench on the learned potential PET-MAD-S 1.6 (with VASP's single points, to correct its pressure), 6 runs (96 to 103 atoms): 6,608 to 9,292 s each on 4 vCPUs (AMD EPYC).", "r²SCAN+rVV10 relaxation in VASP, 6 runs (96 to 103 atoms): 449 to 1,200 s each on 16 vCPUs (AMD EPYC, Intel Xeon).", "r²SCAN response to a field in VASP, 4 runs (96 to 100 atoms): 1,950 to 4,177 s each on 16 vCPUs (AMD EPYC, Intel Xeon).", "r²SCAN response to a field in VASP (again, by damped steps, as the Born charges had missed their sum rule), 3 runs (96 to 100 atoms): 2,463 to 6,486 s each on 16 vCPUs (AMD EPYC, Intel Xeon).", "r²SCAN+rVV10 force constants in VASP, 4 runs (96 to 100 atoms): 755 to 1,253 s each on 16 vCPUs (AMD EPYC, Intel Xeon).", "r²SCAN+rVV10 elastic constants in VASP, 6 runs (96 to 103 atoms): 1,020 to 2,108 s each on 16 vCPUs (AMD EPYC).", "HSE06 levels in VASP, 4 runs (96 to 100 atoms): 176 to 1,144 s each on 16 vCPUs (AMD EPYC, Intel Xeon).", "r²SCAN optical spectrum in VASP, 4 runs (96 to 100 atoms): 500 to 1,302 s each on 16 vCPUs (AMD EPYC, Intel Xeon)."]}